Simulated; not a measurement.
{"material": "amorphous Ti₀.₈Si₀.₂O₂ on monolayer MoS₂", "family": "amorphous insulators on monolayer channels", "design": {"channel": "MoS2", "host": "Ti", "guest": "Si", "share": 0.2, "nitrogen": 0}, "what": "one cell of amorphous Ti₀.₈Si₀.₂O₂", "formula": "Ti28O70Si7", "method": "Quenched from the melt with the learned potential PET-MAD, which also gave the vibrations, and relaxed with its cell in r²SCAN (our DFT code). The gap with vibrations is from one snapshot, so its difference from the gap at rest is noisy. A gap is at Γ. It passes over one filled level for every 20 anions, and up to as many empty ones that are spread over fewer than ten atoms. The number of empty levels that are passed over is 1 in r²SCAN, 1 in HSE06, and in dielectric-dependent PBE0 1 at rest and 2 in the snapshot. So those four gaps may not all end on the same level. With 1 empty level passed over in each, and the same filled ones, the gaps would be 3.80, 5.03, 6.12 and 5.68 eV. Our DFT code is version 0.2.0, and VASP is version 6.6.1, in our patched build r10. PET-MAD gives forces in two ways, as the gradient of its energy and by a quicker direct prediction, which needn't agree with it. This cell was quenched with the gradient, and the glasses in the method's own check against measurements with the direct forces. The optical permittivity is from r²SCAN in VASP.", "check_against_measurements": {"summary": "This method failed its check, against 20 barriers for holes by photoemission on MoS₂ and WS₂ of one or more layers. A change of insulator was 1.31 eV off (root mean square), where 0.5 was allowed and predicting no change gives 1.28. The values were 1.0 eV off, and the worst, one each of TiO₂ and ZnO, 2.5 eV. Three changes of channel on silica were 0.95 eV off, against 0.57. Six conduction edges by internal photoemission were from 0.4 eV too low to 1.4 eV too high. These figures are from before hydrogen was tethered to the anions in the melt. The channel's gap, which the barrier for electrons subtracts, is unchecked, as are the density, the permittivity and the bonds.", "properties": {}}, "caveats": ["By our own rule, a cell is partly crystallised if its cations' strongest Bragg peak is over half a perfect crystal's. Glassy ones have 0.15 to 0.4 of it, and some lie between.", "The hybrid's gaps of these glasses can miss those of real films by about 2 eV either way. Silica's is 9.9 eV against a measured 8.9 (Afanas'ev and Stesmans, 2000)."], "quench_ps": 14.4, "partly_crystallised": false, "density_g_cm3": 2.696, "optical_permittivity_zz": 3.543, "gap_ev": {"r2scan": 3.795, "hse06": 5.032, "dielectric_dependent_pbe0": 6.124, "dielectric_dependent_pbe0_with_vibrations": 5.697}, "cations": {"Si": {"anions_around": 4.0, "median_bond_angstrom": 1.627}, "Ti": {"anions_around": 4.821, "median_bond_angstrom": 1.846}}, "largest_force_left_ev_angstrom": 0.042, "structure_from_learned_potential": {"lattice_angstrom": [[11.812, 0.0, 0.0], [0.0, 11.812, 0.0], [0.0, 0.0, 11.812]], "sites_fractional": [["O", 0.8716, 0.702, 0.9977], ["O", 0.0594, 0.0154, 0.7418], ["O", 0.1529, 0.8513, 0.8729], ["O", 0.2442, 0.4178, 0.2246], ["O", 0.3941, 0.19, 0.6545], ["O", 0.2763, 0.0163, 0.7693], ["O", 0.971, 0.2999, 0.5457], ["Ti", 0.1083, 0.6524, 0.3786], ["Ti", 0.8427, 0.1282, 0.2739], ["O", 0.6589, 0.6266, 0.9177], ["Ti", 0.8583, 0.2049, 0.5782], ["O", 0.8654, 0.1229, 0.43], ["O", 0.3567, 0.5206, 0.6503], ["Ti", 0.1829, 0.2794, 0.2384], ["Ti", 0.5409, 0.4616, 0.4241], ["O", 0.7605, 0.4133, 0.7253], ["Ti", 0.4664, 0.8301, 0.1408], ["O", 0.1655, 0.4337, 0.994], ["O", 0.214, 0.7892, 0.3942], ["O", 0.6316, 0.0607, 0.0177], ["Ti", 0.5221, 0.6006, 0.975], ["Ti", 0.1404, 0.9978, 0.8834], ["Ti", 0.8258, 0.3324, 0.845], ["O", 0.3798, 0.952, 0.1096], ["O", 0.8134, 0.9445, 0.0692], ["O", 0.5343, 0.5026, 0.0897], ["Ti", 0.2523, 0.0269, 0.1497], ["O", 0.2641, 0.1788, 0.1553], ["O", 0.1567, 0.8411, 0.6527], ["O", 0.8452, 0.6938, 0.2466], ["Si", 0.2343, 0.532, 0.5806], ["O", 0.9627, 0.0709, 0.1967], ["O", 0.5305, 0.6512, 0.6735], ["O", 0.1987, 0.1732, 0.8927], ["Ti", 0.9464, 0.6927, 0.1335], ["O", 0.0679, 0.9569, 0.4634], ["Si", 0.788, 0.8334, 0.6838], ["O", 0.2075, 0.9832, 0.2877], ["O", 0.9788, 0.7015, 0.4326], ["Si", 0.6916, 0.9849, 0.1159], ["O", 0.6559, 0.4599, 0.5255], ["O", 0.8371, 0.271, 0.231], ["O", 0.816, 0.7147, 0.7463], ["Ti", 0.0363, 0.5055, 0.9234], ["Ti", 0.8052, 0.6365, 0.8789], ["Ti", 0.3734, 0.7157, 0.4068], ["Si", 0.1926, 0.9253, 0.4095], ["O", 0.0847, 0.6322, 0.8673], ["O", 0.7117, 0.0651, 0.2259], ["O", 0.4862, 0.6068, 0.4326], ["Ti", 0.5865, 0.1994, 0.9758], ["O", 0.9796, 0.5237, 0.0944], ["Ti", 0.9652, 0.9709, 0.0799], ["Ti", 0.3399, 0.1656, 0.7988], ["O", 0.6952, 0.2707, 0.8936], ["O", 0.8138, 0.934, 0.7754], ["O", 0.0062, 0.8327, 0.1272], ["O", 0.7469, 0.4404, 0.1206], ["O", 0.8764, 0.4971, 0.8821], ["O", 0.7139, 0.2543, 0.5817], ["O", 0.2552, 0.5966, 0.4589], ["O", 0.1478, 0.6059, 0.6525], ["Ti", 0.1093, 0.4923, 0.2028], ["Si", 0.4171, 0.6122, 0.7377], ["O", 0.1015, 0.6559, 0.2189], ["O", 0.1421, 0.9993, 0.0485], ["O", 0.1603, 0.2355, 0.3823], ["O", 0.2144, 0.3955, 0.5693], ["O", 0.8475, 0.9051, 0.3607], ["O", 0.8662, 0.8447, 0.5687], ["Si", 0.6679, 0.3749, 0.6331], ["Ti", 0.1235, 0.2728, 0.5263], ["O", 0.3245, 0.7103, 0.7613], ["O", 0.9016, 0.3087, 0.9901], ["O", 0.6109, 0.8797, 0.1505], ["O", 0.5784, 0.2875, 0.1002], ["O", 0.8915, 0.0563, 0.6169], ["O", 0.0778, 0.5006, 0.3538], ["Ti", 0.9164, 0.9698, 0.4837], ["O", 0.4385, 0.3677, 0.4867], ["O", 0.9757, 0.0315, 0.9283], ["Ti", 0.9142, 0.0501, 0.7825], ["O", 0.4112, 0.7581, 0.2659], ["Ti", 0.5803, 0.7366, 0.5527], ["O", 0.6576, 0.8386, 0.6393], ["O", 0.1567, 0.1535, 0.6067], ["O", 0.8771, 0.2083, 0.7585], ["O", 0.0612, 0.3864, 0.8149], ["O", 0.4559, 0.1712, 0.8961], ["Ti", 0.4013, 0.3412, 0.6374], ["Ti", 0.8343, 0.7531, 0.3914], ["Ti", 0.1834, 0.3294, 0.8812], ["Ti", 0.1931, 0.9935, 0.6369], ["O", 0.309, 0.3299, 0.7869], ["Si", 0.6158, 0.4106, 0.1517], ["O", 0.0461, 0.3404, 0.1889], ["O", 0.2753, 0.9764, 0.5057], ["O", 0.5428, 0.364, 0.6911], ["O", 0.4417, 0.5481, 0.8554], ["O", 0.7012, 0.7101, 0.4543], ["Ti", 0.1717, 0.7306, 0.7581], ["O", 0.5895, 0.4168, 0.2859], ["Ti", 0.888, 0.3726, 0.1235], ["O", 0.4599, 0.7309, 0.0261], ["O", 0.4521, 0.8074, 0.4987]]}, "structure_after_r2scan": {"lattice_angstrom": [[11.627, -0.097, 0.179], [-0.097, 11.901, 0.051], [0.179, 0.051, 11.828]], "sites_fractional": [["O", 0.8759, 0.7043, 0.0042], ["O", 0.0587, 0.0097, 0.7358], ["O", 0.1467, 0.8468, 0.87], ["O", 0.245, 0.4241, 0.2174], ["O", 0.4042, 0.1914, 0.654], ["O", 0.2782, 0.0157, 0.765], ["O", 0.9746, 0.2946, 0.5392], ["Ti", 0.1099, 0.655, 0.3822], ["Ti", 0.8394, 0.1322, 0.2742], ["O", 0.6548, 0.635, 0.9258], ["Ti", 0.8579, 0.2014, 0.5773], ["O", 0.8648, 0.1189, 0.4289], ["O", 0.3551, 0.5183, 0.6533], ["Ti", 0.1862, 0.2825, 0.2307], ["Ti", 0.5476, 0.4641, 0.4239], ["O", 0.7747, 0.4105, 0.7164], ["Ti", 0.461, 0.8322, 0.1384], ["O", 0.1611, 0.419, 0.9778], ["O", 0.2149, 0.7906, 0.3958], ["O", 0.6356, 0.0693, 0.0182], ["Ti", 0.5134, 0.602, 0.9799], ["Ti", 0.1388, 0.993, 0.8779], ["Ti", 0.8391, 0.3376, 0.8385], ["O", 0.38, 0.9563, 0.1058], ["O", 0.8132, 0.9463, 0.0673], ["O", 0.5273, 0.5055, 0.0953], ["Ti", 0.2506, 0.029, 0.1448], ["O", 0.2627, 0.1806, 0.145], ["O", 0.1677, 0.8388, 0.6501], ["O", 0.8467, 0.6878, 0.252], ["Si", 0.2331, 0.5306, 0.5839], ["O", 0.9605, 0.0786, 0.1911], ["O", 0.535, 0.6421, 0.6767], ["O", 0.1919, 0.1681, 0.8854], ["Ti", 0.9513, 0.6953, 0.138], ["O", 0.07, 0.956, 0.4688], ["Si", 0.7865, 0.8333, 0.6905], ["O", 0.2019, 0.9818, 0.2831], ["O", 0.9797, 0.7011, 0.4411], ["Si", 0.6905, 0.9895, 0.1145], ["O", 0.6659, 0.4598, 0.5209], ["O", 0.8297, 0.2746, 0.234], ["O", 0.8178, 0.7166, 0.7531], ["Ti", 0.0317, 0.5015, 0.9267], ["Ti", 0.8049, 0.6415, 0.888], ["Ti", 0.3772, 0.7146, 0.4109], ["Si", 0.1944, 0.9258, 0.4069], ["O", 0.086, 0.6269, 0.8722], ["O", 0.7095, 0.0636, 0.2275], ["O", 0.4882, 0.6061, 0.4327], ["Ti", 0.588, 0.2046, 0.972], ["O", 0.9838, 0.5238, 0.097], ["Ti", 0.9662, 0.9734, 0.0807], ["Ti", 0.3411, 0.1647, 0.796], ["O", 0.7029, 0.2765, 0.8917], ["O", 0.8099, 0.9332, 0.781], ["O", 0.0045, 0.8377, 0.1379], ["O", 0.7446, 0.4431, 0.1164], ["O", 0.8693, 0.5012, 0.888], ["O", 0.7126, 0.253, 0.5805], ["O", 0.2553, 0.5979, 0.4626], ["O", 0.1456, 0.6037, 0.6571], ["Ti", 0.1066, 0.4939, 0.2119], ["Si", 0.4165, 0.6063, 0.7418], ["O", 0.1041, 0.657, 0.2227], ["O", 0.1436, 0.996, 0.043], ["O", 0.1697, 0.2371, 0.3754], ["O", 0.2111, 0.3963, 0.5684], ["O", 0.8501, 0.8997, 0.3625], ["O", 0.8662, 0.8452, 0.5737], ["Si", 0.6753, 0.3762, 0.6299], ["Ti", 0.1291, 0.2704, 0.5207], ["O", 0.3268, 0.7069, 0.7634], ["O", 0.9069, 0.3136, 0.992], ["O", 0.6075, 0.882, 0.1446], ["O", 0.5723, 0.2916, 0.0956], ["O", 0.8859, 0.0539, 0.617], ["O", 0.0762, 0.5025, 0.3613], ["Ti", 0.9146, 0.9686, 0.4844], ["O", 0.4426, 0.3698, 0.4881], ["O", 0.9762, 0.0306, 0.9256], ["Ti", 0.9131, 0.0494, 0.7812], ["O", 0.4144, 0.7627, 0.2698], ["Ti", 0.5801, 0.7367, 0.5606], ["O", 0.6548, 0.8371, 0.6484], ["O", 0.1633, 0.1541, 0.6036], ["O", 0.8799, 0.205, 0.7551], ["O", 0.0364, 0.3802, 0.8113], ["O", 0.4556, 0.1738, 0.8936], ["Ti", 0.4071, 0.3421, 0.6388], ["Ti", 0.8367, 0.7502, 0.3948], ["Ti", 0.1662, 0.3198, 0.8654], ["Ti", 0.197, 0.9922, 0.6319], ["O", 0.3023, 0.3259, 0.7788], ["Si", 0.6109, 0.4122, 0.1493], ["O", 0.0452, 0.3422, 0.194], ["O", 0.2805, 0.9799, 0.4971], ["O", 0.5483, 0.3712, 0.6931], ["O", 0.4375, 0.5438, 0.8603], ["O", 0.7009, 0.708, 0.4608], ["Ti", 0.1729, 0.729, 0.7574], ["O", 0.589, 0.4141, 0.2849], ["Ti", 0.8857, 0.3752, 0.1242], ["O", 0.448, 0.7304, 0.0278], ["O", 0.45, 0.8031, 0.5075]]}, "run_times": ["r²SCAN and HSE06 on the channel in our DFT code, 2 runs (3 to 12 atoms): 8 to 30 s each on 16 vCPUs (AMD EPYC, Intel Xeon).", "melt and quench of the film with PET-MAD, 16 runs (132 atoms): 990 to 1,675 s each on 4 vCPUs (AMD EPYC, Intel Xeon).", "relaxation of the sheet on the film with PET-MAD and D3, 16 runs (168 atoms): 290 to 605 s each on 4 vCPUs (AMD EPYC, Intel Xeon).", "r²SCAN+rVV10 relaxation of the stack in our DFT code, 16 runs (168 atoms): 79 to 251 s each on 16 vCPUs (AMD EPYC, Intel Xeon).", "melt, quench and vibrations of the glass with PET-MAD, on its energy's gradient, 6 runs (105 atoms): 3,309 to 5,382 s each on 4 vCPUs (AMD EPYC, Intel Xeon).", "r²SCAN relaxation of the glass in our DFT code, 6 runs (105 atoms): 160 to 700 s each on 16 vCPUs (AMD EPYC).", "levels of the glass in our DFT code, once with HSE06 and twice with dielectric-dependent PBE0, 6 runs (105 atoms): 289 to 649 s each on 16 vCPUs (AMD EPYC, Intel Xeon)."]}